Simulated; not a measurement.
{"formula": "KPrS2", "space_group": "R-3m", "property": "effective masses", "method": {"name": "r²SCAN+rVV10 without spin–orbit coupling or phonons, as the bare bands' conductivity masses, averaged over each edge's carriers at 300 K", "program": "Our DFT code and BoltzTraP2 26.3.1", "known_error": "We have no test with 4f electrons in the core, and in our tests against HSE06 with spin–orbit coupling, r²SCAN's mean masses were 8% off for the electrons of 12 semiconductors and 13% off for the holes of nine, which were mostly too light."}, "notes": ["A carrier's mass is the harmonic mean over directions.", "The distance to the next band is the least at one k-point, among the states within 0.1 eV of the edge.", "Real 4f levels, which are left out, can lie within the gap, and then take the place of a band edge.", "Spin–orbit coupling splits a degenerate valence top, and can make the holes' density-of-states mass lighter.", "Coordinates of k are in the reciprocal axes of the conventional cell.", "The remaining notes are on the crystal's structure and ground state.", "Pr is calculated as trivalent, with its 4f electrons held in the core, so their moment and levels are left out. Its PAW file is pslibrary's, regenerated with an added f projector that was set by agreement with VASP.", "The gap in r²SCAN+rVV10 is usually too narrow, but the 4f levels that are left out, above all Pr's and Tb's, can really lie inside a wide gap, and make the real one narrower still."], "caution": "The crystal's structure or ground state is in some doubt; see the notes after the results.", "structure": {"cell": {"a": 4.206, "c": 21.872}, "sites": [["K", "3a", 0, 0, 0], ["Pr", "3b", 0, 0, 0.5], ["S", "6c", 0, 0, 0.2375]], "relaxed_in": "r²SCAN+rVV10", "starting_structure": "a measured one from the Crystallography Open Database"}, "values": {"electron_mass_mₑ": 0.56, "electron_masses_by_direction_mₑ": {"in the ab plane": 0.51, "along c": 0.72}, "electron_density_of_states_mass_mₑ": 1.4, "effective_density_of_conduction_states_at_300_K_per_cm3": 4.1e+19, "conduction_bottom_at": "zone-boundary point k = (0, 0.5, 1)", "distance_to_the_next_conduction_band_eV": 2.44, "hole_mass_mₑ": 0.96, "hole_masses_by_direction_mₑ": {"in the ab plane": 0.71, "along c": 3.1}, "hole_density_of_states_mass_mₑ": 1.8, "effective_density_of_valence_states_at_300_K_per_cm3": 5.9e+19, "valence_top_at": "Γ", "distance_to_the_next_valence_band_eV": 0.0}, "ground_state": {"method": "r²SCAN+rVV10", "program": "our DFT code", "energy_above_hull_meV_per_atom": 0, "magnetic_order_without_4f_moments": "none"}, "notes_on_the_results": {"notes": ["Two bands meet at the valence top.", "The remaining notes are on the crystal's structure and ground state.", "Learned potentials relaxed some other structures of this formula and put them higher, and DFT didn't calculate them, so one may still be lower."]}, "run_times": {"this_property": ["Our DFT code, r²SCAN+rVV10 single point with band energies, 6 runs (4 atoms, 108 k-points): from 7 s (bands at 58 k-points) to 9 s (bands at 320 k-points) on 4 vCPUs (AMD EPYC), summing to 48 s.", "BoltzTraP2, band interpolation and Boltzmann transport (4 atoms, 4 bands, 680 irreducible k-points): 34 s on 4 vCPUs (AMD EPYC).", "Together these used 5.5 vCPU-minutes."]}}